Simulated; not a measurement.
{"material": "amorphous SiO₂/largely crystalline HfO₂ with an oxide layer of 75% Ti and 25% Li", "family": "dipole layers between amorphous silica and largely crystalline hafnia", "design": {"dopant": "Li", "codopant": "Ti", "share": 75}, "added_cations_1e14_per_cm2": {"Li": 1.81, "Ti": 5.44}, "method": "Learned potentials made this structure. NEP89 quenched the two films, and PET-MAD relaxed them, and then, with every mass set to 25 u, melted the middle of the stack at 5000 K, held it at 3200 K for 4.5 ps, cooled it to 1400 K in 9 ps and then to 100 K, and relaxed it. r²SCAN at 500 eV (PAW, Γ point, dipole correction) then relaxed it for up to 12 steps, towards 0.12 eV/Å. Atoms tagged 0 stayed where the potentials put them, and those tagged 2 moved as one body. The undoped stacks' and crystalline oxides' values were calculated beforehand in the DFT code, with the same PAW files. A threshold shift is the vacuum step of a blank, which is the same stack with a layer of HfO₂, less this stack's.", "check_against_measurements": "This method missed its check: for six elements, differences between mean shifts were 0.32 V off, where 0.25 was allowed and predicting no change gives 0.44. That supports a large change's direction, and not its size. The other quantities are unchecked. No measured shift was compared for Li. Measured with Ti alone, in other stacks: about +0.25 V for 1 nm of its oxide (Maeng et al., Applied Physics Letters 96, 082905, 2010).", "limits": "There is no silicon channel, gate metal or fixed charge, and the layer was put at the interface by hand. The potentials have no explicit long-range electrostatics. PET-MAD's energies favour large dipoles more than r²SCAN's do, so it probably exaggerates differences between layers. The slab's free faces can set its gap. The melt's height is fixed by an assumed volume for each oxide, which the added thickness mostly repeats.", "note": "This is one small glass. Its step scatters from glass to glass by 0.6 to 1.2 V, depending on the layer, so only the mean of many is a prediction. A state's shares are as the DFT code divides it among the atoms, and another division would give other shares.", "zero_of_the_shifts": "The blank only adds HfO₂ to HfO₂, which should shift nothing, yet its vacuum step lies 0.26 ± 0.05 V from that of the stack with no layer, for an unknown cause. So the zero of these shifts is unsure by about that much, and those from the blank were mostly more negative than the measured ones.", "threshold_shift_of_all_cells_V": {"mean": -0.454, "standard_error": 0.077, "cells": 128, "mean_from_the_stack_with_no_layer": -0.189}, "r2SCAN": {"vacuum_step_hafnia_less_silica_eV": -2.384, "slab_gap_eV": 2.113, "highest_filled_state_shares": {"Si": 0.04, "O": 0.93, "Hf": 0.0, "Li": 0.02, "Ti": 0.0}, "lowest_empty_state_shares": {"Si": 0.01, "O": 0.2, "Hf": 0.01, "Li": 0.0, "Ti": 0.77}, "threshold_shift_V": 0.467, "largest_force_left_eV_per_angstrom": 0.067, "dopants": {"Li": {"effective_coordination_number": 2.13, "oxygen_bond_angstrom": 1.892, "share_of_its_oxygens_on_Si": 1.0, "share_of_its_oxygens_on_Hf": 0.0}, "Ti": {"effective_coordination_number": 4.28, "oxygen_bond_angstrom": 1.866, "share_of_its_oxygens_on_Si": 0.44, "share_of_its_oxygens_on_Hf": 0.56}}, "Si_O_Si_bridges": 40, "oxygens_on_one_Si": 16, "O_O_bonds": 0}, "structure_from_the_learned_potentials": {"cell_angstrom": [10.5, 10.5, 28.0], "elements": "Si Si O O Si O Si O O O O O Si O O O Si O O O O Si O O Si O O O O O Si O O O O O O Si O O Si O O O Si O O O O O O Si O Si O O O Si O Si Si O Si Si Si Si Si O Si O Si O O O O Hf O Hf O O Hf O O Hf Hf Hf O Hf Hf O Hf O O O O O O O O Hf Hf O O O Hf Hf O Hf O O O O O Hf O O Hf Hf O O O Hf O O O O O Hf O O O Hf Hf O O O O Hf Hf Hf O O O O O Li O Ti O Li Ti O Ti O O O O O Ti O O O Ti Ti O", "tags": "111011001010100101001111001110011000111011100111001000000111101000000110222122221111121121111222212122212212221121122211112111211122212211212121111111111111111111111", "positions_angstrom": [[8.697, 7.957, 13.981], [9.281, 4.561, 12.5], [9.388, 7.707, 9.816], [8.092, 8.083, 7.547], [0.295, 3.129, 8.804], [8.977, 7.637, 12.392], [3.524, 4.917, 7.572], [3.116, 3.634, 6.628], [3.035, 9.008, 10.748], [4.098, 6.416, 5.08], [4.134, 3.146, 11.2], [0.769, 2.7, 5.651], [2.672, 8.568, 12.293], [2.774, 8.664, 6.05], [2.64, 6.227, 7.213], [7.299, 1.294, 9.71], [5.498, 5.743, 5.713], [0.634, 4.545, 9.38], [1.29, 6.825, 5.125], [4.812, 10.078, 5.644], [5.316, 10.068, 10.057], [4.789, 3.616, 9.809], [9.587, 3.013, 12.281], [3.03, 0.998, 10.25], [6.309, 0.128, 5.839], [5.06, 5.32, 7.219], [4.553, 8.985, 17.23], [5.345, 3.003, 13.71], [3.596, 4.572, 9.158], [6.863, 2.955, 7.282], [2.055, 2.389, 6.608], [5.138, 2.336, 8.885], [3.823, 8.682, 13.465], [10.346, 6.828, 7.466], [1.585, 2.335, 8.166], [8.13, 5.674, 8.56], [1.595, 2.568, 11.741], [6.654, 0.185, 10.753], [6.277, 0.758, 12.218], [6.619, 6.899, 5.657], [0.069, 2.076, 11.415], [10.186, 2.087, 9.881], [7.02, 6.993, 10.609], [3.594, 10.123, 8.08], [2.75, 7.057, 5.82], [8.428, 4.994, 11.208], [6.118, 4.528, 10.013], [7.736, 9.502, 10.953], [6.418, 1.572, 5.079], [9.166, 7.465, 5.225], [10.326, 0.585, 11.93], [3.431, 10.082, 6.473], [10.021, 4.987, 5.714], [7.791, 7.989, 5.939], [2.642, 0.963, 6.109], [6.151, 4.342, 5.105], [6.517, 0.387, 7.424], [4.492, 4.22, 14.364], [1.518, 9.417, 13.188], [3.729, 10.148, 9.736], [3.081, 1.943, 11.565], [9.66, 3.036, 7.635], [7.406, 5.489, 10.053], [9.029, 7.041, 8.386], [10.364, 6.546, 5.855], [6.956, 3.012, 5.649], [6.589, 1.735, 8.309], [8.534, 3.008, 5.252], [9.867, 3.431, 6.06], [8.436, 4.639, 13.949], [8.274, 7.999, 10.975], [7.341, 9.453, 5.386], [6.038, 7.372, 22.914], [8.43, 9.121, 20.907], [3.23, 0.371, 22.862], [5.494, 3.59, 17.43], [5.709, 2.122, 21.103], [9.847, 0.368, 21.392], [6.037, 0.372, 22.915], [3.18, 9.122, 20.905], [0.604, 7.342, 16.56], [9.156, 1.646, 14.447], [4.156, 3.737, 19.177], [3.042, 1.852, 18.81], [10.269, 0.111, 13.789], [7.181, 9.121, 22.492], [2.007, 7.316, 18.335], [8.236, 2.363, 18.826], [4.596, 7.371, 21.388], [4.268, 3.898, 15.896], [3.107, 9.016, 18.651], [1.946, 4.737, 17.699], [8.7, 9.549, 14.102], [5.709, 5.621, 21.102], [3.18, 2.122, 20.905], [0.788, 0.368, 22.918], [3.18, 5.624, 20.906], [2.151, 8.779, 16.185], [8.478, 3.872, 22.866], [8.462, 5.747, 18.711], [1.933, 5.618, 22.493], [6.037, 3.872, 22.916], [0.458, 9.12, 21.105], [2.249, 6.996, 12.208], [7.182, 5.62, 22.493], [1.933, 2.119, 22.493], [9.987, 5.737, 17.348], [7.182, 2.12, 22.493], [0.788, 3.869, 22.921], [3.228, 3.871, 22.861], [1.703, 6.363, 15.18], [4.424, 7.46, 19.313], [8.43, 2.122, 20.908], [5.899, 7.516, 17.754], [9.682, 7.38, 19.314], [3.23, 7.372, 22.864], [9.845, 7.369, 21.393], [4.596, 3.872, 21.388], [1.037, 0.458, 15.389], [9.683, 3.922, 19.178], [6.444, 0.874, 15.169], [3.272, 5.71, 18.762], [0.458, 5.619, 21.106], [4.106, 0.252, 15.234], [5.484, 5.561, 14.348], [7.14, 4.132, 18.736], [0.457, 2.12, 21.108], [5.579, 0.306, 16.82], [6.602, 1.739, 17.942], [4.255, 1.871, 17.293], [0.789, 7.369, 22.918], [1.934, 9.118, 22.492], [9.845, 3.869, 21.394], [7.235, 7.318, 14.282], [8.479, 7.372, 22.867], [8.479, 0.37, 22.865], [7.037, 9.384, 17.544], [8.602, 9.016, 18.771], [4.597, 0.373, 21.39], [0.282, 0.585, 17.292], [5.708, 9.122, 21.102], [9.362, 0.448, 19.139], [8.43, 5.623, 20.908], [7.208, 7.363, 19.189], [4.912, 5.698, 17.6], [5.357, 7.465, 13.649], [3.548, 1.13, 12.875], [0.374, 3.978, 17.44], [0.031, 3.786, 15.649], [1.897, 5.427, 10.202], [7.162, 5.579, 15.091], [10.055, 9.137, 17.288], [2.686, 9.756, 14.802], [7.166, 3.857, 16.009], [0.19, 5.288, 12.758], [7.355, 6.366, 16.814], [1.818, 0.052, 18.507], [1.222, 2.325, 17.991], [8.881, 3.077, 15.343], [3.141, 4.569, 13.547], [9.794, 7.399, 15.012], [4.269, 0.261, 19.305], [1.764, 5.767, 13.529], [5.307, 1.204, 13.727], [9.291, 2.163, 17.106]]}, "structure_after_r2SCAN": {"cell_angstrom": [10.5, 10.5, 28.0], "elements": "Si Si O O Si O Si O O O O O Si O O O Si O O O O Si O O Si O O O O O Si O O O O O O Si O O Si O O O Si O O O O O O Si O Si O O O Si O Si Si O Si Si Si Si Si O Si O Si O O O O Hf O Hf O O Hf O O Hf Hf Hf O Hf Hf O Hf O O O O O O O O Hf Hf O O O Hf Hf O Hf O O O O O Hf O O Hf Hf O O O Hf O O O O O Hf O O O Hf Hf O O O O Hf Hf Hf O O O O O Li O Ti O Li Ti O Ti O O O O O Ti O O O Ti Ti O", "tags": "111011001010100101001111001110011000111011100111001000000111101000000110222122221111121121111222212122212212221121122211112111211122212211212121111111111111111111111", "positions_angstrom": [[8.82, 7.84, 13.973], [9.387, 4.419, 12.318], [9.444, 7.661, 9.812], [8.092, 8.083, 7.547], [0.281, 3.073, 8.816], [9.074, 7.636, 12.364], [3.524, 4.917, 7.572], [3.116, 3.634, 6.628], [3.141, 8.829, 10.599], [4.098, 6.416, 5.08], [4.086, 3.07, 11.167], [0.769, 2.7, 5.651], [2.801, 8.336, 12.119], [2.774, 8.664, 6.05], [2.64, 6.227, 7.213], [7.336, 1.291, 9.687], [5.498, 5.743, 5.713], [0.573, 4.451, 9.5], [1.29, 6.825, 5.125], [4.812, 10.078, 5.644], [5.382, 10.013, 9.992], [4.759, 3.596, 9.805], [9.565, 2.854, 12.119], [3.061, 0.853, 10.3], [6.309, 0.128, 5.839], [5.06, 5.32, 7.219], [4.863, 8.749, 16.97], [5.548, 2.919, 13.481], [3.578, 4.562, 9.154], [6.863, 2.955, 7.282], [2.055, 2.389, 6.608], [5.139, 2.317, 8.89], [3.971, 8.46, 13.264], [10.346, 6.828, 7.466], [1.585, 2.335, 8.166], [8.13, 5.674, 8.56], [1.579, 2.338, 11.802], [6.726, 0.122, 10.667], [6.371, 0.637, 12.153], [6.619, 6.899, 5.657], [0.079, 1.869, 11.341], [10.243, 1.905, 9.8], [7.062, 6.957, 10.649], [3.594, 10.123, 8.08], [2.75, 7.057, 5.82], [8.446, 4.925, 11.136], [6.081, 4.526, 10.032], [7.816, 9.459, 10.864], [6.418, 1.572, 5.079], [9.166, 7.465, 5.225], [10.303, 0.368, 11.82], [3.431, 10.082, 6.473], [10.021, 4.987, 5.714], [7.791, 7.989, 5.939], [2.642, 0.963, 6.109], [6.151, 4.342, 5.105], [6.517, 0.387, 7.424], [4.671, 4.082, 14.186], [1.67, 9.188, 13.018], [3.792, 10.064, 9.696], [3.104, 1.83, 11.583], [9.66, 3.036, 7.635], [7.396, 5.46, 10.033], [9.029, 7.041, 8.386], [10.364, 6.546, 5.855], [6.956, 3.012, 5.649], [6.589, 1.735, 8.309], [8.534, 3.008, 5.252], [9.867, 3.431, 6.06], [8.615, 4.52, 13.804], [8.334, 7.958, 10.959], [7.341, 9.453, 5.386], [6.33, 7.163, 22.656], [8.723, 8.912, 20.649], [3.523, 0.162, 22.604], [5.77, 3.366, 17.197], [6.002, 1.913, 20.845], [10.14, 0.159, 21.134], [6.33, 0.163, 22.656], [3.473, 8.914, 20.647], [0.863, 7.165, 16.375], [9.472, 1.474, 14.259], [4.438, 3.529, 18.934], [3.326, 1.632, 18.562], [10.459, -0.158, 13.648], [7.474, 8.912, 22.234], [2.292, 7.094, 18.102], [8.518, 2.171, 18.587], [4.888, 7.163, 21.13], [4.488, 3.697, 15.71], [3.386, 8.797, 18.339], [2.241, 4.542, 17.442], [8.855, 9.42, 14.218], [6.002, 5.412, 20.844], [3.472, 1.914, 20.647], [1.081, 0.159, 22.66], [3.472, 5.416, 20.647], [2.44, 8.635, 16.036], [8.771, 3.664, 22.608], [8.744, 5.538, 18.465], [2.226, 5.41, 22.234], [6.33, 3.664, 22.658], [0.751, 8.911, 20.846], [2.371, 6.771, 11.98], [7.475, 5.412, 22.235], [2.226, 1.91, 22.234], [10.297, 5.535, 17.136], [7.475, 1.912, 22.235], [1.08, 3.661, 22.662], [3.521, 3.662, 22.603], [1.934, 6.268, 14.938], [4.711, 7.261, 19.054], [8.722, 1.914, 20.65], [6.208, 7.31, 17.527], [9.982, 7.182, 19.056], [3.522, 7.163, 22.606], [10.138, 7.16, 21.135], [4.889, 3.664, 21.13], [1.294, 0.264, 15.181], [9.988, 3.719, 18.933], [6.672, 0.879, 15.045], [3.574, 5.5, 18.5], [0.75, 5.41, 20.848], [4.414, -0.022, 15.045], [5.647, 5.425, 14.176], [7.434, 3.921, 18.512], [0.75, 1.911, 20.85], [5.873, 0.098, 16.638], [6.869, 1.522, 17.779], [4.524, 1.655, 17.045], [1.082, 7.16, 22.659], [2.227, 8.909, 22.234], [10.138, 3.66, 21.135], [7.359, 7.195, 14.253], [8.772, 7.163, 22.609], [8.772, 0.161, 22.607], [7.341, 9.175, 17.307], [8.899, 8.816, 18.528], [4.89, 0.164, 21.132], [0.564, 0.404, 17.081], [6.001, 8.913, 20.844], [9.663, 0.25, 18.896], [8.722, 5.415, 20.65], [7.503, 7.168, 18.973], [5.222, 5.488, 17.363], [5.52, 7.28, 13.491], [3.633, 1.051, 12.9], [0.664, 3.786, 17.193], [0.275, 3.629, 15.403], [1.808, 5.525, 10.154], [7.344, 5.383, 14.918], [10.356, 8.95, 17.068], [2.927, 9.592, 14.604], [7.391, 3.668, 15.815], [0.306, 5.123, 12.562], [7.682, 6.134, 16.645], [2.108, -0.14, 18.282], [1.517, 2.129, 17.742], [9.127, 2.897, 15.122], [3.286, 4.392, 13.412], [9.976, 7.208, 14.887], [4.575, 0.036, 19.031], [1.9, 5.56, 13.332], [5.46, 1.124, 13.635], [9.567, 1.978, 16.869]]}, "run_times": ["melt and quench of 2 cells with the learned potential PET-MAD, 64 runs (165 atoms): 2,270 to 5,485 s each on 4 vCPUs (AMD EPYC, Intel Xeon).", "r²SCAN relaxation, 128 runs (165 atoms): 124 to 843 s each on 16 vCPUs (AMD EPYC, Intel Xeon).", "HSE06 single point, 4 runs (165 atoms): 485 to 1,230 s each on 16 vCPUs (AMD EPYC, Intel Xeon)."]}